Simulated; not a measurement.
{"series": "A metal's adatom takes a ligand from the terrace and desorbs (the metal and its face: Al on RuAl(110); the element that it takes: Br; the atoms of that element that it already has: 2; its other ligands, which are O atoms: 0)", "what_changes": "the atoms of that element on the cell's terrace", "about": "These values are gathered from the members' own records, and the series may have further members that aren't given here. A pair of members is compared in the methods that have both. The methods disagree on it if two put it in opposite orders, each by more than any stated margin, and it's otherwise too close to tell if one is within that margin. Signs are counted likewise. A percentage is null where the mean size is within the margin. Agreement between methods doesn't show that they're right.", "quantities": [{"quantity": "the reaction energy of the ligand's uptake, to the lowest adsorbed product found, in eV", "methods_and_checks": ["Plane-wave PAW DFT on slabs in the DFT code, with no zero-point terms. A learned potential proposed the structures, r²SCAN+rVV10 converged them, and any other method is a single point on those. This sort of step hasn't been checked against measurements. In a related check of 14 measured bonds of H, O, Cl and I atoms to metals, r²SCAN+rVV10 overbound by a mean 12% (28% in the four with a halogen), where RPBE erred by 5%. RPBE has no dispersion term, so can put a state that dispersion binds, as it does a large adsorbed molecule, far too high. The methods' agreement is therefore also counted without it."], "members": [{"member": "1", "note": "Its own record lists a doubt.", "r²SCAN+rVV10": 0.05, "rev-vdW-DF2": 0.11, "RPBE": 0.19}, {"member": "4", "note": "Its own record lists a doubt.", "r²SCAN+rVV10": -0.01, "rev-vdW-DF2": -0.08, "RPBE": -0.04}], "agreement": {"margin": 0.03, "all methods but RPBE": {"on_each_member's_sign": {"agree": 1, "disagree": 0, "too_close_to_tell": 1}, "on_each_pair's_order": {"agree": 1, "disagree": 0}}, "all methods": {"on_each_member's_sign": {"agree": 1, "disagree": 0, "too_close_to_tell": 1}, "on_each_pair's_order": {"agree": 1, "disagree": 0}}, "rev-vdW-DF2 against r²SCAN+rVV10": {"on_each_member's_sign": {"agree": 1, "disagree": 0, "too_close_to_tell": 1}, "on_each_pair's_order": {"agree": 1, "disagree": 0}, "mean_difference": -0.005, "mean_absolute_difference_as_percent_of_the_mean_size": 216.7, "mean_absolute_difference_in_changes_between_members_as_percent_of_their_mean_size": 216.7}, "RPBE against r²SCAN+rVV10": {"on_each_member's_sign": {"agree": 1, "disagree": 0, "too_close_to_tell": 1}, "on_each_pair's_order": {"agree": 1, "disagree": 0}, "mean_difference": 0.055, "mean_absolute_difference_as_percent_of_the_mean_size": 283.3, "mean_absolute_difference_in_changes_between_members_as_percent_of_their_mean_size": 283.3}}}, {"quantity": "the desorption energy of the lowest adsorbed product found, in eV", "methods_and_checks": ["Plane-wave PAW DFT on slabs in the DFT code, with no zero-point terms. A learned potential proposed the structures, r²SCAN+rVV10 converged them, and any other method is a single point on those. This sort of step hasn't been checked against measurements. In a related check of 14 measured bonds of H, O, Cl and I atoms to metals, r²SCAN+rVV10 overbound by a mean 12% (28% in the four with a halogen), where RPBE erred by 5%. RPBE has no dispersion term, so can put a state that dispersion binds, as it does a large adsorbed molecule, far too high. The methods' agreement is therefore also counted without it."], "members": [{"member": "1", "note": "Its own record lists a doubt.", "r²SCAN+rVV10": 3.17, "rev-vdW-DF2": 2.82, "RPBE": 1.49}, {"member": "4", "note": "Its own record lists a doubt.", "r²SCAN+rVV10": 2.91, "rev-vdW-DF2": 2.63, "RPBE": 1.08}], "agreement": {"margin": 0.03, "all methods but RPBE": {"on_each_member's_sign": {"agree": 2, "disagree": 0}, "on_each_pair's_order": {"agree": 1, "disagree": 0}}, "all methods": {"on_each_member's_sign": {"agree": 2, "disagree": 0}, "on_each_pair's_order": {"agree": 1, "disagree": 0}}, "rev-vdW-DF2 against r²SCAN+rVV10": {"on_each_member's_sign": {"agree": 2, "disagree": 0}, "on_each_pair's_order": {"agree": 1, "disagree": 0}, "mean_difference": -0.315, "mean_absolute_difference_as_percent_of_the_mean_size": 10.4, "mean_absolute_difference_in_changes_between_members_as_percent_of_their_mean_size": 26.9}, "RPBE against r²SCAN+rVV10": {"on_each_member's_sign": {"agree": 2, "disagree": 0}, "on_each_pair's_order": {"agree": 1, "disagree": 0}, "mean_difference": -1.75, "mean_absolute_difference_as_percent_of_the_mean_size": 57.7, "mean_absolute_difference_in_changes_between_members_as_percent_of_their_mean_size": 57.7}}}, {"quantity": "the reaction energy, to the product in the gas, in eV", "methods_and_checks": ["Plane-wave PAW DFT on slabs in the DFT code, with no zero-point terms. A learned potential proposed the structures, r²SCAN+rVV10 converged them, and any other method is a single point on those. This sort of step hasn't been checked against measurements. In a related check of 14 measured bonds of H, O, Cl and I atoms to metals, r²SCAN+rVV10 overbound by a mean 12% (28% in the four with a halogen), where RPBE erred by 5%. RPBE has no dispersion term, so can put a state that dispersion binds, as it does a large adsorbed molecule, far too high. The methods' agreement is therefore also counted without it."], "members": [{"member": "1", "note": "Its own record lists a doubt.", "r²SCAN+rVV10": 3.21, "rev-vdW-DF2": 2.93, "RPBE": 1.68}, {"member": "4", "note": "Its own record lists a doubt.", "r²SCAN+rVV10": 2.9, "rev-vdW-DF2": 2.55, "RPBE": 1.04}], "agreement": {"margin": 0.03, "all methods but RPBE": {"on_each_member's_sign": {"agree": 2, "disagree": 0}, "on_each_pair's_order": {"agree": 1, "disagree": 0}}, "all methods": {"on_each_member's_sign": {"agree": 2, "disagree": 0}, "on_each_pair's_order": {"agree": 1, "disagree": 0}}, "rev-vdW-DF2 against r²SCAN+rVV10": {"on_each_member's_sign": {"agree": 2, "disagree": 0}, "on_each_pair's_order": {"agree": 1, "disagree": 0}, "mean_difference": -0.315, "mean_absolute_difference_as_percent_of_the_mean_size": 10.3, "mean_absolute_difference_in_changes_between_members_as_percent_of_their_mean_size": 22.6}, "RPBE against r²SCAN+rVV10": {"on_each_member's_sign": {"agree": 2, "disagree": 0}, "on_each_pair's_order": {"agree": 1, "disagree": 0}, "mean_difference": -1.69, "mean_absolute_difference_as_percent_of_the_mean_size": 55.5, "mean_absolute_difference_in_changes_between_members_as_percent_of_their_mean_size": 106.5}}}]}